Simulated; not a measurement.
{"formula": "C9H14O2", "space_group": "P2_1", "property": "electric field gradients and quadrupole couplings", "method": {"name": "r²SCAN+rVV10", "program": "dft", "known_error": "In our tests on 74 crystals, 83 quadrupole couplings of various elements lay typically 10% from the measured ones, and within 25% four times in five, though small ones can be far off."}, "notes": ["The gradients are for atoms at rest. Vzz is the tensor's principal value of largest size. A coupling is the size of eQVzz/h, for the isotope's tabulated quadrupole moment Q (Stone, IAEA, INDC(NDS)-0833, 2021). A site's number counts its element's sites in the structure's order.", "Our tests had no ²H. Where water or a CH₃, NH₃ or NH₄ group turns, a measured coupling is an average, and can be far smaller.", "The remaining notes are on the crystal's structure and ground state.", "In a crystal of molecules, the gap in r²SCAN+rVV10 was typically 35 to 45% narrower than by G₀W₀ in our tests."], "caution": "Some of these results are doubtful; see the notes after them.", "structure": {"cell": {"a": 5.972, "b": 6.636, "c": 10.022, "beta": 94.59}, "sites": [["C", "2a", 0.0291, 0, 0.1881], ["C", "2a", 0.0795, 0.1059, 0.6871], ["C", "2a", 0.1388, 0.9079, 0.0675], ["C", "2a", 0.1595, 0.6895, 0.3207], ["C", "2a", 0.1811, 0.9221, 0.3084], ["C", "2a", 0.281, 0.622, 0.2002], ["C", "2a", 0.2877, 0.6097, 0.4485], ["C", "2a", 0.3585, 0.808, 0.1312], ["C", "2a", 0.4135, 0.9463, 0.2542], ["H", "2a", 0.039, 0.164, 0.1858], ["H", "2a", 0.0308, 0.8001, 0.0111], ["H", "2a", 0.0751, 0.9418, 0.6787], ["H", "2a", 0.1467, 0.4579, 0.8097], ["H", "2a", 0.1769, 0.1445, 0.7803], ["H", "2a", 0.1674, 0.165, 0.6038], ["H", "2a", 0.1579, 0.9991, 0.4025], ["H", "2a", 0.1908, 0.0225, -0.0018], ["H", "2a", 0.1998, 0.6526, 0.5358], ["H", "2a", 0.2965, 0.4453, 0.4444], ["H", "2a", 0.459, 0.6674, 0.4629], ["H", "2a", 0.4476, 0.1006, 0.2241], ["H", "2a", 0.4535, 0.3699, 0.0169], ["H", "2a", 0.4473, 0.3899, 0.6794], ["O", "2a", 0.3116, 0.4486, 0.1671], ["O", "2a", 0.4789, 0.2598, 0.955]], "relaxed_in": "r²SCAN+rVV10", "starting_structure": "a measured one from the Crystallography Open Database"}, "values": {"sites": {"C1": {"Vzz_1e21_V_per_m2": -1.01, "asymmetry": 0.86}, "C2": {"Vzz_1e21_V_per_m2": 0.83, "asymmetry": 0.73}, "C3": {"Vzz_1e21_V_per_m2": 1.12, "asymmetry": 0.79}, "C4": {"Vzz_1e21_V_per_m2": 0.23, "asymmetry": 0.74}, "C5": {"Vzz_1e21_V_per_m2": -0.44, "asymmetry": 0.82}, "C6": {"Vzz_1e21_V_per_m2": 5.79, "asymmetry": 0.23}, "C7": {"Vzz_1e21_V_per_m2": 0.81, "asymmetry": 0.05}, "C8": {"Vzz_1e21_V_per_m2": 2.69, "asymmetry": 0.39}, "C9": {"Vzz_1e21_V_per_m2": -0.74, "asymmetry": 0.64}, "H1": {"Vzz_1e21_V_per_m2": 2.74, "asymmetry": 0.03, "isotope": "2H", "quadrupole_coupling_size_MHz": 0.19, "highest_NQR_line_MHz": 0.144}, "H2": {"Vzz_1e21_V_per_m2": 2.8, "asymmetry": 0.01, "isotope": "2H", "quadrupole_coupling_size_MHz": 0.193, "highest_NQR_line_MHz": 0.145}, "H3": {"Vzz_1e21_V_per_m2": 2.8, "asymmetry": 0.02, "isotope": "2H", "quadrupole_coupling_size_MHz": 0.194, "highest_NQR_line_MHz": 0.146}, "H4": {"Vzz_1e21_V_per_m2": 2.81, "asymmetry": 0.0, "isotope": "2H", "quadrupole_coupling_size_MHz": 0.194, "highest_NQR_line_MHz": 0.146}, "H5": {"Vzz_1e21_V_per_m2": 2.72, "asymmetry": 0.03, "isotope": "2H", "quadrupole_coupling_size_MHz": 0.188, "highest_NQR_line_MHz": 0.142}, "H6": {"Vzz_1e21_V_per_m2": 2.82, "asymmetry": 0.02, "isotope": "2H", "quadrupole_coupling_size_MHz": 0.195, "highest_NQR_line_MHz": 0.147}, "H7": {"Vzz_1e21_V_per_m2": 2.81, "asymmetry": 0.02, "isotope": "2H", "quadrupole_coupling_size_MHz": 0.194, "highest_NQR_line_MHz": 0.146}, "H8": {"Vzz_1e21_V_per_m2": 2.71, "asymmetry": 0.03, "isotope": "2H", "quadrupole_coupling_size_MHz": 0.187, "highest_NQR_line_MHz": 0.142}, "H9": {"Vzz_1e21_V_per_m2": 2.79, "asymmetry": 0.03, "isotope": "2H", "quadrupole_coupling_size_MHz": 0.193, "highest_NQR_line_MHz": 0.146}, "H10": {"Vzz_1e21_V_per_m2": 2.79, "asymmetry": 0.03, "isotope": "2H", "quadrupole_coupling_size_MHz": 0.193, "highest_NQR_line_MHz": 0.146}, "H11": {"Vzz_1e21_V_per_m2": 2.84, "asymmetry": 0.03, "isotope": "2H", "quadrupole_coupling_size_MHz": 0.196, "highest_NQR_line_MHz": 0.149}, "H12": {"Vzz_1e21_V_per_m2": 2.72, "asymmetry": 0.02, "isotope": "2H", "quadrupole_coupling_size_MHz": 0.188, "highest_NQR_line_MHz": 0.142}, "H13": {"Vzz_1e21_V_per_m2": 3.57, "asymmetry": 0.13, "isotope": "2H", "quadrupole_coupling_size_MHz": 0.247, "highest_NQR_line_MHz": 0.193}, "H14": {"Vzz_1e21_V_per_m2": 2.84, "asymmetry": 0.02, "isotope": "2H", "quadrupole_coupling_size_MHz": 0.196, "highest_NQR_line_MHz": 0.148}, "O1": {"Vzz_1e21_V_per_m2": -16.1, "asymmetry": 0.25, "Vzz_axis": "at 89° to its shortest bond (to C)", "isotope": "17O", "quadrupole_coupling_size_MHz": 9.94, "highest_NQR_line_MHz": 2.94}, "O2": {"Vzz_1e21_V_per_m2": 16.1, "asymmetry": 0.95, "Vzz_axis": "at 44° to the line to its nearest atom, an H", "isotope": "17O", "quadrupole_coupling_size_MHz": 9.99, "highest_NQR_line_MHz": 2.66}}}, "ground_state": {"method": "r²SCAN+rVV10", "program": "dft", "energy_above_hull_meV_per_atom": 128, "magnetic_order": "none"}, "notes_on_the_results": {"notes": ["By Löwdin's projections, O1's p orbital along the axis of Vzz holds 1.83 electrons, and the two across it 1.45 each on average; O2's p orbital along the axis of Vzz holds 1.32 electrons, and the two across it 1.80 each on average. These counts move charge from anions to cations, so they compare only between sites with like neighbours, and to about 0.03 electron. In our tests such counts followed large changes of a gradient, but not always those of about 10%.", "Where the asymmetry is near 1, Vzz's sign and axis say little."]}, "run_times": {"this_property": ["r²SCAN+rVV10 single point with electric field gradients (50 atoms, 108 k-points): 21 s on 16 vCPUs (AMD EPYC).", "r²SCAN+rVV10 single point (50 atoms, 108 k-points): 31 s on 16 vCPUs (AMD EPYC).", "Together these used 14 vCPU-minutes."]}}